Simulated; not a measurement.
{"formula": "InGa3As4", "space_group": "P-43m", "property": "core-level binding energy in X-ray photoemission", "of": {"line": "Ga 2p3/2"}, "method": {"name": "HSE06 without the valence electrons' spin–orbit coupling, with a core electron taken out of one atom in a supercell of 32 atoms, and the valence electrons relaxed (ΔSCF)", "program": "dft", "known_error": "In our tests without moments, this calculation in HSE06 put 15 measured lines of elements past Ti too low by 0.4 to 2.8 eV, so only differences between one element's crystals should be set against measurements."}, "notes": ["The hole leaves the supercell charged. The DFT code adds 0.19 eV for its periodic images, with the electrons' permittivity of 12.0 that it gives in r²SCAN.", "Counted from the valence band's top, an energy tells as much of that top as of the atom's charge, and a spectrum that is counted from the Fermi level would lie higher.", "The energies are the calculation's own, with no measured line to set their scale. In the supercell, the DFT code's search for a lower state of the electrons was off. Satellites, vibrations and surfaces are left out."], "caution": "The crystal's structure or ground state is in some doubt; see the notes after the results.", "values": {"binding_energy_from_the_valence_band_top_eV": 1113.77, "counted_from": "the valence band's top"}, "structure": {"cell": {"a": 5.757}, "sites": [["In", "1a", 0, 0, 0], ["Ga", "3c", 0, 0.5, 0.5], ["As", "4e", 0.2596, 0.2596, 0.2596]], "relaxed_in": "r²SCAN+rVV10", "starting_structure": "an ordered model of a disordered alloy, made by putting other elements into a structure from the Materials Project or the Crystallography Open Database and relaxing it with the learned potential PET-OMat"}, "ground_state": {"method": "r²SCAN+rVV10", "program": "dft", "energy_above_hull_meV_per_atom": 20, "magnetic_order": "none"}, "notes_on_the_results": {"notes": ["The same calculation in plain r²SCAN gives 1119.37 eV. Part of that difference is the core's own, and alike in all of the element's crystals.", "The remaining notes are on the crystal's structure and ground state.", "At its size, the gap in r²SCAN+rVV10 is typically 20 to 40% too narrow, by our tests, and can be under half the real one."]}, "run_times": {"this_property": ["HSE06 single point (8 atoms, 108 k-points): 24 s on 16 vCPUs (AMD EPYC).", "r²SCAN DFPT permittivity and Born charges with their ground state (8 atoms, 256 k-points, further k-points of its own for the field's response): 20 s on 16 vCPUs (AMD EPYC).", "pydefect, image-charge correction: 3 s on 4 vCPUs (AMD EPYC).", "HSE06 ΔSCF core-level binding energy from a ground state and a spin-polarised core-hole run (32 atoms, 3×3×3 k-mesh): 12 min on 32 vCPUs (AMD EPYC).", "r²SCAN+rVV10 single point (8 atoms, 108 k-points): 6 s on 4 vCPUs (AMD EPYC).", "r²SCAN single point (8 atoms, 108 k-points): 7 s on 4 vCPUs (AMD EPYC).", "r²SCAN ΔSCF core-level binding energy from a ground state and a spin-polarised core-hole run (32 atoms, 3×3×3 k-mesh): 74 s on 16 vCPUs (AMD EPYC).", "Together these used 7.0 vCPU-hours."]}}